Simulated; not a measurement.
{"formula": "La2SiO5", "space_group": "P2_1/c", "property": "Seebeck coefficient against doping and temperature", "of": {"carriers": "electrons"}, "method": {"name": "Boltzmann equation at a constant relaxation time, on HSE06's bands with spin–orbit coupling, as our own script fitted them to its levels and r²SCAN's", "program": "The DFT code and BoltzTraP2 26.3.1", "known_error": "In our only tests with gaps over 1 eV in r²SCAN, on three oxides and TiCoSb, whose gaps reach 2.2 eV, it fell short of all 14 measured coefficients, typically by a third."}, "notes": ["BoltzTraP2 interpolated the bands from 149 k-points that symmetry leaves distinct, and misses further points near the edges by about 2 meV.", "Each mass is that of one parabolic band with as many electrons and the same conductivity or Seebeck coefficient.", "The values without an axis are for grains of all orientations side by side. In so low a symmetry the axes are the conductivity's principal ones, which are found anew at each doping and temperature.", "While one sign of carrier conducts, the coefficient depends on how the relaxation time changes with energy, and not on its length. The second set of values has scattering in proportion to the density of states, which in doped crystals missed measurements by more, nearly always falling short, and sometimes had the wrong sign.", "Doping only moves the Fermi level in the static crystal's bands, which is crude at 10²¹ per cm³. Phonon drag and polarons are left out, and whether the crystal can be so doped or so heated isn't calculated.", "The remaining notes are on the crystal's structure and ground state.", "A crystal with this formula and space group has been made, but this one began from another, predicted structure, and needn't have the same arrangement of atoms.", "The gap in r²SCAN is typically 20 to 30% too narrow, by our tests."], "caution": "Some of these results are doubtful; see the notes after them.", "structure": {"cell": {"a": 4.28, "b": 10.501, "c": 10.494, "beta": 90.72}, "sites": [["La", "4e", 0.2398, 0.0626, 0.139], ["La", "4e", 0.2447, 0.7081, 0.0787], ["Si", "4e", 0.3325, 0.1359, 0.7004], ["O", "4e", 0.2322, 0.2476, 0.2987], ["O", "4e", 0.2336, 0.5137, 0.2216], ["O", "4e", 0.2471, 0.5973, 0.4821], ["O", "4e", 0.2617, 0.1863, 0.5557], ["O", "4e", 0.2928, 0.6339, 0.7675]], "relaxed_in": "r²SCAN", "starting_structure": "a calculated one from the Alexandria database"}, "values": {"net_doping_per_cm3": [1e+18, 1e+19, 1e+20, 1e+21], "seebeck_coefficient_microvolt_per_K": {"300 K": [-462, -269, -118, -83], "600 K": [-620, -424, -246, -125], "900 K": [-711, -514, -322, -156]}, "seebeck_coefficient_with_scattering_by_density_of_states_microvolt_per_K": {"300 K": [-400, -208, -44, 46], "600 K": [-510, -313, -126, 13], "900 K": [-591, -393, -200, -37]}, "seebeck_coefficient_by_axis_microvolt_per_K": {"best conducting": {"300 K": [-468, -274, -122, -100], "600 K": [-636, -440, -263, -136], "900 K": [-723, -525, -332, -159]}, "second": {"300 K": [-462, -269, -114, -63], "600 K": [-603, -406, -226, -99], "900 K": [-687, -490, -297, -131]}, "third": {"300 K": [-451, -259, -113, -69], "600 K": [-612, -417, -242, -135], "900 K": [-722, -524, -334, -181]}}, "conductivity_over_relaxation_time_1e18_per_ohm_m_s": {"300 K": [0.036, 0.35, 3.0, 14], "600 K": [0.022, 0.22, 1.9, 12], "900 K": [0.014, 0.14, 1.3, 9.9]}, "conductivity_over_relaxation_time_by_axis_1e18_per_ohm_m_s": {"best conducting": {"300 K": [0.044, 0.44, 3.8, 22], "600 K": [0.029, 0.29, 2.6, 19], "900 K": [0.02, 0.2, 1.9, 15]}, "second": {"300 K": [0.039, 0.39, 3.3, 13], "600 K": [0.023, 0.22, 2.0, 10], "900 K": [0.013, 0.13, 1.2, 8.2]}, "third": {"300 K": [0.024, 0.23, 1.8, 7.9], "600 K": [0.014, 0.13, 1.2, 7.0], "900 K": [0.0087, 0.087, 0.82, 6.3]}}, "fermi_level_above_the_conduction_band_bottom_eV": {"300 K": [-0.07, -0.01, 0.08, 0.2], "600 K": [-0.23, -0.11, 0.02, 0.17], "900 K": [-0.44, -0.26, -0.08, 0.13]}, "conductivity_mass_in_electron_masses": {"300 K": [0.79, 0.8, 0.94, 2.0], "600 K": [1.3, 1.3, 1.5, 2.3], "900 K": [2.0, 2.0, 2.1, 2.8]}, "seebeck_mass_in_electron_masses": {"300 K": [0.78, 0.79, 0.95, 2.9], "600 K": [1.3, 1.3, 1.5, 2.4], "900 K": [1.8, 1.8, 1.9, 2.1]}, "highest_power_factor_over_relaxation_time_1e10_W_per_m_K2_s": {"300 K": 9.9, "600 K": 19, "900 K": 24}, "doping_at_that_power_factor_per_cm3": {"300 K": 1e+21, "600 K": 9e+20, "900 K": 8e+20}, "seebeck_coefficient_at_that_power_factor_microvolt_per_K": {"300 K": -83, "600 K": -133, "900 K": -169}, "with_a_coefficient_of_at_least_100_microvolt_per_K": {"highest_power_factor_over_relaxation_time_1e10_W_per_m_K2_s": {"300 K": 5.1}, "doping_at_that_power_factor_per_cm3": {"300 K": 2e+20}, "seebeck_coefficient_at_that_power_factor_microvolt_per_K": {"300 K": -100}}, "gap_of_these_bands_eV": 6.08}, "ground_state": {"method": "r²SCAN", "program": "dft", "energy_above_hull_meV_per_atom": 66, "magnetic_order": "none"}, "notes_on_the_results": {"notes": ["The bands are r²SCAN's, corrected by a fit to HSE06's own levels at 48 k-points. Near the edges the fit misses a point that is left out of it by about 14 meV, on average.", "The bands have a gap of 6.08 eV, against a gap of 4.98 eV in r²SCAN with spin–orbit coupling. HSE06 places f bands only roughly, so these results would be unreliable if the narrow f bands of La lay near a band edge, which this calculation doesn't tell.", "Within 0.3 eV of their bottom, the conduction bands have minima at Γ (one valley), at a point near k = (0.36, 0.03, −0.08) (2 valleys, 0.16 eV higher) and at a point near k = (0.37, 0.5, −0.03) (2 valleys, 0.20 eV higher). Here k is in the reciprocal axes of the conventional cell. Near the conduction band's bottom the fit misses one of HSE06's own levels by 33 meV, so a valley there may be only the fit's, and the electrons' masses and coefficients may be well off. Valleys with a barrier of under 15 meV between them count as one.", "The highest power factor is sought among the dopings of 10¹⁷ to 10²¹ per cm³ that give the coefficient the carriers' own sign, and leave the Fermi level within 0.5 eV of the gap. At 300 K it is still rising at one of those limits. At 300 K its coefficient is under 100 μV/K in size, so the carriers' own conduction of heat would leave a poor thermoelectric.", "The remaining notes are on the crystal's structure and ground state.", "The crystal lies 66 meV per atom above another structure of this formula, one from the Materials Project in space group P2_1/c too but with its atoms arranged differently."]}, "run_times": {"this_property": ["r²SCAN+SOC single point with band energies, 7 runs (32 atoms, 24 k-points): from 20 s (bands at 6 k-points) to 99 s (bands at 40 k-points) on 16 vCPUs (Intel Xeon), summing to 7.7 min.", "Gaussian-process model of a hybrid's correction to the bands, 4 runs: 1 to 2 s each on 4 vCPUs (AMD EPYC), summing to 6 s.", "HSE06+SOC single point with band energies, 6 runs (32 atoms, 8 k-points, light settings): from 2.0 min (bands at 6 k-points) to 5.2 min (bands at 9 k-points) on 32 vCPUs (Intel Xeon), summing to 20 min.", "BoltzTraP2, band interpolation and Boltzmann transport (32 atoms, 34 bands, 149 irreducible k-points): 7 s on 4 vCPUs (AMD EPYC).", "BoltzTraP2, band interpolation and search for valleys (32 atoms, 34 bands, 149 irreducible k-points): 2 s on 4 vCPUs (AMD EPYC).", "Together these used 13 vCPU-hours."]}}